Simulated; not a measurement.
{"film": "amorphous HfSiO₄", "guest": "Be", "method": "Plane-wave PAW DFT in our DFT code, at Γ, in fixed periodic cells with one added atom of the guest. Many starts were proposed by a learned potential, and r²SCAN found every structure here, with a cutoff of 330 eV, coarse grids and a held total spin. Energies are single points at those structures, with a free spin and the program's search for lower electronic states, in r²SCAN, r²SCAN+rVV10 and PBEsol at 570 eV, and in HSE06 and DD-PBE0 at 510 eV. (The cutoffs are smooth, and the program's warnings quote their upper ends, 10% higher.) Another method may prefer another site, spin or path than r²SCAN's. DD-PBE0 is PBE0 with 1/ε∞ of exact exchange, here 0.33. A full shell with a wide gap was tested for a magnetic state only in r²SCAN. There is no spin–orbit coupling, and no thermal or zero-point term. A cell's highest filled and lowest empty Kohn–Sham levels are given where they lie at the guest, shifted for its images, which can put them outside the gap.", "cells": "The film is modelled by 6 periodic cells, with no surface, which were chosen from 8 for a low energy, a wide gap and few dangling bonds. First the learned potential PET-MAD-S 1.6 quenched them from the melt at a median rate of about 70 K/ps, with springs to keep hot anions from pairing. r²SCAN, in an earlier build of our DFT code, then aged each by keeping whichever of over 100 local disturbances lowered it, and r²SCAN+rVV10 relaxed it to zero stress. This record uses 3 of them.", "check_against_measurements": "We found no measured energy of solution or charge level to check these against. Ten ions' bonds in silica, two silicate glasses and As₂Se₃ were a mean of 3.7% from those in X-ray absorption, and mostly too long, which missed our mark of 3%. The measured ions have compensating charges nearby, which these lack, and six are in a glass of another composition.", "known_errors": "Cells scatter by a median 0.14 eV, and in 10 trials another seed's first search moved the stablest energy by a mean of 0.15 eV (each about 6% of a typical one), and at worst by 0.65 eV. In cells four times as large, 9 energies at charge +1 moved by a mean of 0.02 eV (about 1%), 16 at +2 by 0.10 eV (2%), and 10 at higher charges by 0.25 eV (5%), and at worst by 0.53 eV. About a tenth of charged sites have a potential that is centred away from the guest, and can be further off. VASP's r²SCAN, at the same structures, differed from 21 energies of solution by a mean of 0.04 eV (1.5%). A search twice as hard found a site over 0.1 eV lower for 16 of 81 charges, and ended that much higher for 3. Real films have rarer and deeper sites, and other defects, than a few small cells do, and their density may differ.", "film_alone": {"atoms_in_a_cell": {"Hf": 18, "O": 72, "Si": 18}, "density_g_per_cm3": 5.52, "r²SCAN_permittivity_at_Γ_as_a_median_of_three_cells": {"static": 8.7, "optical": 3.03}, "gap_at_Γ_eV": {"r²SCAN": 4.81, "r²SCAN+rVV10": 4.77, "PBEsol": 4.25, "HSE06": 5.96, "DD-PBE0": 7.52}}, "definitions": "An energy of solution is that of moving one atom from its own crystal (hcp Be, relaxed in each semilocal method on a dense mesh), or from the vacuum, to the lowest site found in a cell. Any electrons go to or from the middle of that method's gap. A real contact sets another Fermi level, and each eV higher adds the charge × 1 eV, so a negative energy needn't mean that the metal dissolves. A charge is the whole cell's, and needn't be the guest's oxidation state. Its images are corrected by Kumagai and Oba's scheme. Charges from 0 to +2 were tried. A learned potential relaxed over 100 starts in a cell, in its voids and its bonds, and at each charge r²SCAN relaxed the lowest few and some others. In cell 1 r²SCAN also started from low sites found there for Ta, Cu and Ga. In cell 2 r²SCAN also started from low sites found there for Ga, Cu and Ta. In cell 3 r²SCAN also started from low sites found there for Cu, Ga and Ta. The guest replaces no atom, so a slow reaction with the film could end lower. A charge has values only if r²SCAN leaves no loose electron, hole or spin in the film in at least half of the cells, though the film's own bonds may take up or give a pair of electrons. A level under 0 or over the gap lies in a band. Two of the film's atoms count as bonded up to 0.33 Å over their covalent radii's sum, unless both are Si, Ge, B or P and they share two or more N, O or C neighbours. A bond is listed as broken or made only if their distance also changes by over 0.5 Å, and a metal's contacts with metals, Si or Ge aren't listed.", "stablest_charge_at_mid-gap": {"r²SCAN": "+2", "r²SCAN+rVV10": "+2", "PBEsol": "+2", "HSE06": "+2", "DD-PBE0": "+2"}, "its_mean_energy_of_solution_eV": {"from_its_crystal": {"r²SCAN": -2.38, "r²SCAN+rVV10": -2.47, "PBEsol": -2.23}, "from_the_free_atom": {"r²SCAN": -6.18, "r²SCAN+rVV10": -6.36, "PBEsol": -6.21, "HSE06": -6.47, "DD-PBE0": -6.72}}, "mean_charge_levels_over_the_valence_edge_eV": {"r²SCAN": {"+2/0": 3.7}, "r²SCAN+rVV10": {"+2/0": 3.68}, "PBEsol": {"+2/0": 3.33}, "HSE06": {"+2/0": 4.52}, "DD-PBE0": {"+2/0": 5.45}}, "methods_agree_on": {"the_stablest_charge": true, "the_sign_from_its_crystal": true, "the_sign_from_the_free_atom": true}, "by_charge": {"0": {"mean_from_its_crystal_eV": {"r²SCAN": 0.22, "r²SCAN+rVV10": 0.12, "PBEsol": 0.19}, "mean_from_the_free_atom_eV": {"r²SCAN": -3.58, "r²SCAN+rVV10": -3.76, "PBEsol": -3.79, "HSE06": -3.4, "DD-PBE0": -3.36}, "r²SCAN_lowest_sites": {"cell 1": {"from_its_crystal_eV": 0.2, "film's_bonds_changed": {"broken": {"Hf–O": 3, "Si–O": 2}, "made": {"Hf–O": 2, "Si–O": 1}}, "neighbours_Å": "O 1.66, O 1.67, O 1.75, Si 2.22", "guest's_Bader_charge_e": 1.71, "cell's_moment_μB": 0, "highest_filled_level": {"over_the_film's_valence_edge_eV": 1.0, "share_on_the_guest": 0.21}, "atoms_within_3.6_Å_of_the_guest_xyz": "O -0.59 1.23 0.93; O 1.32 0.18 -1.00; O -1.09 0.05 -1.38; Si 0.16 -1.91 1.12; Hf 0.53 -1.19 -2.32; Hf -1.63 1.94 -0.86; Si 2.71 1.03 -0.76; O 1.12 -1.52 2.38; O -1.39 -2.28 1.59; O 2.20 2.29 0.08; Si -1.11 1.78 2.42; O -0.57 -2.94 -1.81"}, "cell 2": {"from_its_crystal_eV": 0.5, "film's_bonds_changed": {"broken": {"Hf–O": 2, "Si–O": 2}, "made": {"Hf–O": 3, "Si–O": 2}}, "neighbours_Å": "O 1.52, O 1.56, O 1.57", "guest's_Bader_charge_e": 1.76, "cell's_moment_μB": 0, "atoms_within_3.6_Å_of_the_guest_xyz": "O 0.31 -0.78 -1.27; O -1.35 0.67 0.40; O 0.91 0.22 1.26; Si -2.35 -0.14 1.41; Si 2.08 -0.91 1.57; Si -0.87 -1.33 -2.30; Hf -0.25 1.78 2.20; O 1.84 -2.32 0.86; O -2.59 -1.61 0.87; O -1.80 -0.05 -2.65; O -0.26 3.10 0.77; O -1.56 -0.01 2.83; O -1.63 -2.59 -1.70; Hf 2.05 -1.53 -2.46; O 3.45 -0.28 0.95"}, "cell 3": {"from_its_crystal_eV": -0.05, "film's_bonds_changed": {"broken": {"Si–O": 1}, "made": {"Hf–O": 1}}, "neighbours_Å": "O 1.61, O 1.61, O 1.68, O 1.73", "guest's_Bader_charge_e": 1.76, "cell's_moment_μB": 0, "highest_filled_level": {"over_the_film's_valence_edge_eV": 2.03, "share_on_the_guest": 0.01}, "atoms_within_3.6_Å_of_the_guest_xyz": "O 0.24 -0.08 -1.59; O -0.50 -1.33 0.76; O 1.47 0.76 0.24; O -1.14 1.10 0.70; Si 1.97 0.63 -1.41; Hf 0.35 2.54 1.19; Si -1.69 -2.27 0.10; O 0.79 0.78 2.62; Hf -0.71 -0.46 2.81; O -2.82 -1.23 -0.56; Hf -3.10 0.53 0.52; O 2.90 -0.93 -1.22; Hf -0.87 0.28 -3.20; O -2.75 1.18 -1.58; O -2.73 -0.61 2.16; Hf 2.77 0.82 2.11"}}}, "+2": {"mean_from_its_crystal_eV": {"r²SCAN": -2.38, "r²SCAN+rVV10": -2.47, "PBEsol": -2.23}, "mean_from_the_free_atom_eV": {"r²SCAN": -6.18, "r²SCAN+rVV10": -6.36, "PBEsol": -6.21, "HSE06": -6.47, "DD-PBE0": -6.72}, "r²SCAN_lowest_sites": {"cell 1": {"from_its_crystal_eV": -3.06, "charge_correction_in_that_eV": 0.47, "film's_bonds_changed": {"broken": {"Hf–O": 4}, "made": {"Hf–O": 5}}, "neighbours_Å": "O 1.60, O 1.61, O 1.66, O 1.78", "guest's_Bader_charge_e": 1.76, "cell's_moment_μB": 0, "atoms_within_3.6_Å_of_the_guest_xyz": "O 0.33 1.27 -0.92; O 1.29 -0.96 0.01; O -1.33 -0.90 0.42; O 0.23 0.82 1.57; Hf 1.02 2.46 0.70; Hf 1.99 -0.53 1.97; Hf -1.52 0.03 2.41; Si -1.50 -2.42 -0.21; Si 1.42 -2.55 -0.46; O -0.45 -0.48 -2.91; O -0.06 -3.16 -0.21; Hf 0.94 0.91 -2.88; O 0.07 -1.25 2.96; O 2.79 1.26 0.99; O -2.09 -2.24 -1.69"}, "cell 2": {"from_its_crystal_eV": -1.92, "charge_correction_in_that_eV": 0.79, "film's_bonds_changed": {"broken": {"Hf–O": 2, "Si–O": 2}, "made": {"Hf–O": 4, "Si–O": 2}}, "neighbours_Å": "O 1.52, O 1.54, O 1.56", "guest's_Bader_charge_e": 1.76, "cell's_moment_μB": 0, "atoms_within_3.6_Å_of_the_guest_xyz": "O 0.33 -0.75 -1.28; O -1.32 0.64 0.44; O 0.99 0.11 1.20; Si -2.25 -0.26 1.45; Si 2.11 -1.09 1.38; Hf -0.12 1.65 2.28; Si -0.67 -1.53 -2.37; O 1.86 -2.24 0.25; O -2.38 -1.74 0.89; O -0.09 2.97 0.84; O -1.43 -0.13 2.86; Hf 2.16 -1.60 -1.90; O -1.68 -0.39 -2.84; O 0.32 3.10 -1.60; O -1.33 -2.82 -1.73"}, "cell 3": {"from_its_crystal_eV": -2.17, "charge_correction_in_that_eV": 0.8, "film's_bonds_changed": {"broken": {"Hf–O": 1}, "made": {"Hf–O": 1}}, "neighbours_Å": "O 1.58, O 1.61, O 1.61", "guest's_Bader_charge_e": 1.78, "cell's_moment_μB": 0, "atoms_within_3.6_Å_of_the_guest_xyz": "O 0.59 0.02 -1.46; O -1.00 -1.19 0.43; O 0.40 1.03 1.18; Si 2.19 -0.22 -1.78; Si -2.35 -1.07 1.38; Si 1.29 0.75 2.56; O 3.06 0.84 -0.95; O -2.20 -0.08 2.63; O 0.78 -0.54 3.32; O -1.39 3.25 0.14; O 2.72 -1.72 -1.51; Hf -0.23 3.13 1.69"}}}}, "charges_with_no_value": {"+1": "In r²SCAN an electron lies in the film, away from the guest, in most or all of the cells."}, "doubts": ["Some of these results are doubtful; see the notes after them."], "notes_on_the_results": {"doubts": ["At charge 0 in cell 2, in r²SCAN, r²SCAN+rVV10, PBEsol, HSE06 and DD-PBE0, an electron lies in the film, away from the guest."]}, "run_times": ["the guest's starting places, by geometry alone, 3 runs: 7 to 10 s each on 4 vCPUs (AMD EPYC 9755).", "relaxations with a learned potential, and not DFT, 18 runs (109 atoms): 5 to 15 s each on one shared H100.", "relaxations at each charge, in r²SCAN at the searches' cutoff, in our DFT code, 3 runs (109 atoms): 46 to 59 s each on one H100.", "relaxations at each charge, in r²SCAN at the searches' cutoff, in our DFT code, 7 runs (109 atoms): 216 to 499 s each on 4 vCPUs (AMD EPYC 9755).", "single points in r²SCAN, then r²SCAN+rVV10, then PBEsol, with the search for lower states, in our DFT code, 9 runs (108 to 109 atoms): 161 to 528 s each on 8 vCPUs (AMD EPYC, AMD EPYC 9755).", "single points in HSE06, then DD-PBE0, with the search for lower states, in our DFT code, 3 runs (108 atoms): 18 to 23 s each on one H200.", "relaxations of the film with the guest taken out, in r²SCAN at the searches' cutoff, in our DFT code, 3 runs (108 atoms): 306 to 362 s each on 4 vCPUs (AMD EPYC 9755).", "single points in r²SCAN, with the search for lower states, in our DFT code, 2 runs (108 atoms): 295 to 354 s each on 8 vCPUs (AMD EPYC 9755).", "single points in HSE06, then DD-PBE0, with the search for lower states, in our DFT code, 6 runs (109 atoms): 17 to 46 s each on one H100.", "the free atom in r²SCAN, in our DFT code (1 atoms): 161 s on 8 vCPUs (AMD EPYC).", "the free atom in r²SCAN+rVV10, in our DFT code (1 atoms): 165 s on 8 vCPUs (AMD EPYC).", "the free atom in PBEsol, in our DFT code (1 atoms): 28 s on 8 vCPUs (AMD EPYC).", "the free atom in HSE06, in our DFT code (1 atoms): 61 s on 8 vCPUs (AMD EPYC).", "the free atom in DD-PBE0, in our DFT code (1 atoms): 38 s on 8 vCPUs (AMD EPYC 9755).", "the guest's own crystal, relaxed in r²SCAN, in our DFT code (2 atoms): 19 s on 8 vCPUs (AMD EPYC).", "the guest's own crystal, relaxed in r²SCAN+rVV10, in our DFT code (2 atoms): 23 s on 8 vCPUs (AMD EPYC).", "the guest's own crystal, relaxed in PBEsol, in our DFT code (2 atoms): 16 s on 8 vCPUs (AMD EPYC)."]}